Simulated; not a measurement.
{"material": "amorphous SiO₂/largely crystalline HfO₂ with an oxide layer of 50% Dy and 50% P", "family": "dipole layers between amorphous silica and largely crystalline hafnia", "design": {"dopant": "Dy", "codopant": "P", "share": 50}, "added_cations_1e14_per_cm2": {"Dy": 3.63, "P": 3.63}, "method": "Learned potentials made this structure. NEP89 quenched the two films, and PET-MAD relaxed them, and then, with every mass set to 25 u, melted the middle of the stack at 5000 K, held it at 3200 K for 4.5 ps, cooled it to 1400 K in 9 ps and then to 100 K, and relaxed it. r²SCAN in our DFT code at 500 eV (PAW, Γ point, dipole correction) then relaxed it for up to 12 steps, towards 0.12 eV/Å. Atoms tagged 0 stayed where the potentials put them, and those tagged 2 moved as one body. The undoped stacks' and crystalline oxides' values were calculated beforehand in our DFT code, with the same PAW files. A threshold shift is the vacuum step of a blank, which is the same stack with a layer of HfO₂, less this stack's. The learned potential is poor for open 4f shells, so it melted Y in place of Dy, and only the DFT relaxation tells the two apart. There Dy is trivalent, with its 4f electrons held in the core, so their levels are left out of the gap. In trials with P alone, no chain of bonds joined the silica to the hafnia in 3 of 16 cells. The shift of such a cell is that of two separate faces with the oxide between them, and not of a bonded gate stack.", "check_against_measurements": "This method missed its check: for six elements, differences between mean shifts were 0.32 V off, where 0.25 was allowed and predicting no change gives 0.44. That supports a large change's direction, and not its size. The other quantities are unchecked. Measured with Dy alone, in other stacks: about −0.25 V from a 1 nm cap, of which an unknown share reached the interface (Van Elshocht et al., Journal of Vacuum Science and Technology B 27, 209, 2009). No measured shift was compared for P.", "limits": "There is no silicon channel, gate metal or fixed charge, and the layer was put at the interface by hand. The potentials have no explicit long-range electrostatics. PET-MAD's energies favour large dipoles more than r²SCAN's do, so it probably exaggerates differences between layers. The slab's free faces can set its gap. The melt's height is fixed by an assumed volume for each oxide, which the added thickness mostly repeats.", "note": "This is one small glass. Its step scatters from glass to glass by 0.6 to 1.2 V, depending on the layer, so only the mean of many is a prediction. A state's shares are as our DFT code divides it among the atoms, and another division would give other shares.", "caution": "Some of these results are doubtful; see the notes after them.", "zero_of_the_shifts": "The blank only adds HfO₂ to HfO₂, which should shift nothing, yet its vacuum step lies 0.26 ± 0.05 V from that of the stack with no layer, for an unknown cause. So the zero of these shifts is unsure by about that much, and those from the blank were mostly more negative than the measured ones. This layer's mean shift is negative from the blank and positive from the stack with no layer, so the calculation doesn't show which way it moves a threshold.", "threshold_shift_of_all_cells_V": {"mean": -0.204, "standard_error": 0.08, "cells": 128, "mean_from_the_stack_with_no_layer": 0.061}, "r2SCAN": {"vacuum_step_hafnia_less_silica_eV": -1.089, "slab_gap_eV": 4.216, "highest_filled_state_shares": {"O": 0.95, "Si": 0.0, "Hf": 0.04, "Dy": 0.0, "P": 0.0}, "lowest_empty_state_shares": {"O": 0.43, "Si": 0.0, "Hf": 0.57, "Dy": 0.0, "P": 0.0}, "threshold_shift_V": -0.482, "largest_force_left_eV_per_angstrom": 0.079, "dopants": {"Dy": {"effective_coordination_number": 5.14, "oxygen_bond_angstrom": 2.255, "share_of_its_oxygens_on_Si": 0.12, "share_of_its_oxygens_on_Hf": 0.44}, "P": {"effective_coordination_number": 3.96, "oxygen_bond_angstrom": 1.536, "share_of_its_oxygens_on_Si": 0.0, "share_of_its_oxygens_on_Hf": 0.56}}, "Si_O_Si_bridges": 46, "oxygens_on_one_Si": 4, "O_O_bonds": 0}, "structure_from_the_learned_potentials": {"cell_angstrom": [10.5, 10.5, 30.0], "elements": "O Si Si O O Si Si O O Si O O O O O O Si Si O O O O O Si O O O O O Si O O Si Si Si O O O O O Si O Si O O Si O Si O O O O O O Si Si Si O Si O Si O O O O O Si Si Si O O O O O O O Hf O O Hf Hf O Hf O Hf O O Hf O O O Hf O O Hf O Hf O O Hf O O O O Hf O O O Hf Hf O O O Hf O Hf O Hf O O O Hf O Hf O Hf O O O Hf O O Hf O O Hf O Hf O O O Hf O O O O O O O Dy P P O Dy O Dy O O P O O P O Dy O O O O", "tags": "011101101001001000001100111100000101100011010011010001100011010011011000122121121211212112122221111211222212211222212111211221121211122122112122111111111111111111111111", "positions_angstrom": [[3.617, 1.126, 7.511], [0.346, 0.663, 11.713], [7.959, 0.875, 12.052], [8.015, 0.855, 10.421], [2.63, 7.328, 5.685], [8.451, 6.461, 10.06], [3.232, 1.245, 11.513], [6.095, 4.151, 5.922], [9.145, 6.942, 13.617], [1.507, 3.139, 6.307], [9.418, 0.23, 6.138], [1.957, 8.26, 10.116], [2.141, 4.634, 6.068], [0.182, 6.115, 6.13], [6.033, 2.927, 10.306], [10.441, 2.784, 5.975], [6.279, 2.517, 6.112], [1.749, 6.162, 6.46], [7.219, 9.412, 6.99], [8.988, 1.961, 8.061], [5.04, 9.407, 13.551], [9.514, 1.093, 12.573], [2.459, 2.173, 5.411], [8.832, 9.543, 7.091], [5.552, 4.441, 12.497], [4.976, 7.794, 11.426], [0.688, 6.931, 12.024], [2.725, 8.418, 12.624], [9.32, 8.074, 6.695], [2.61, 7.685, 8.78], [4.846, 8.746, 6.451], [6.202, 2.205, 7.711], [6.778, 5.261, 6.912], [6.566, 9.596, 14.071], [9.443, 6.507, 7.066], [0.057, 1.143, 10.178], [6.91, 2.043, 12.533], [1.699, 2.822, 7.902], [9.465, 6.393, 8.698], [7.808, 2.2, 5.66], [1.449, 8.29, 11.645], [6.787, 6.37, 10.141], [3.26, 8.761, 6.228], [8.056, 3.266, 16.97], [5.09, 1.649, 5.395], [9.194, 1.832, 6.436], [2.92, 1.715, 10.019], [4.189, 8.97, 12.255], [9.324, 9.931, 8.59], [8.879, 7.781, 10.964], [3.969, 6.852, 9.094], [2.619, 8.9, 7.706], [6.53, 4.688, 8.412], [0.469, 9.557, 11.833], [5.728, 2.99, 11.882], [3.077, 2.262, 8.538], [6.088, 8.315, 7.357], [6.265, 6.781, 6.867], [9.578, 6.771, 12.094], [1.77, 1.255, 12.231], [3.602, 1.123, 5.88], [4.315, 2.191, 12.292], [8.343, 5.433, 6.567], [1.749, 6.509, 8.068], [6.721, 0.377, 15.063], [6.966, 8.182, 14.816], [5.746, 3.326, 8.789], [9.209, 0.888, 9.296], [5.391, 7.232, 9.953], [5.972, 8.356, 8.99], [3.092, 10.142, 5.378], [4.138, 3.494, 8.638], [1.593, 9.569, 21.015], [0.332, 7.91, 22.599], [0.381, 9.661, 24.554], [7.817, 4.696, 19.325], [1.747, 9.659, 23.079], [1.175, 7.675, 18.657], [8.859, 6.906, 17.606], [6.996, 2.652, 23.097], [5.344, 7.857, 20.42], [5.584, 0.907, 22.609], [2.19, 4.474, 16.323], [9.566, 2.127, 20.208], [9.587, 4.403, 24.189], [9.521, 9.15, 15.844], [8.439, 9.657, 24.619], [9.169, 4.885, 17.79], [9.146, 0.502, 17.876], [8.107, 4.402, 22.811], [4.327, 0.791, 19.409], [6.996, 6.153, 23.097], [3.182, 9.657, 24.613], [8.441, 6.156, 24.619], [1.746, 2.658, 23.076], [1.968, 2.513, 20.72], [8.692, 7.45, 15.464], [2.095, 8.597, 16.118], [3.935, 4.114, 15.319], [6.999, 9.654, 23.093], [0.275, 3.946, 17.067], [9.515, 9.104, 19.604], [5.626, 2.652, 24.57], [5.58, 4.402, 22.611], [1.745, 6.159, 23.079], [2.862, 7.909, 22.795], [4.508, 5.884, 20.152], [8.11, 7.904, 22.806], [9.586, 7.905, 24.189], [9.104, 3.986, 20.838], [9.448, 6.494, 20.593], [5.581, 7.898, 22.61], [8.44, 2.652, 24.622], [9.588, 0.906, 24.188], [5.626, 6.151, 24.57], [8.097, 7.566, 19.567], [0.33, 4.408, 22.598], [8.501, 0.486, 19.708], [1.388, 0.776, 18.798], [3.746, 7.14, 14.759], [0.383, 2.658, 24.555], [2.816, 6.464, 19.148], [7.22, 3.009, 21.079], [4.329, 4.406, 24.191], [5.625, 9.655, 24.56], [1.178, 2.942, 18.803], [6.32, 7.578, 18.746], [2.864, 0.907, 22.793], [1.469, 6.218, 15.405], [4.329, 7.905, 24.191], [2.461, 4.468, 18.439], [10.404, 4.427, 19.41], [2.566, 0.656, 20.342], [2.86, 4.411, 22.795], [0.382, 6.156, 24.555], [0.47, 7.825, 20.533], [0.335, 0.912, 22.597], [4.33, 0.905, 24.19], [6.868, 6.328, 21.018], [8.766, 2.824, 14.649], [8.113, 0.905, 22.802], [5.995, 4.512, 20.395], [3.183, 2.658, 24.606], [3.183, 6.16, 24.61], [0.67, 0.832, 15.848], [7.104, 9.253, 20.693], [2.322, 2.376, 17.001], [1.767, 6.32, 20.904], [3.203, 6.452, 17.046], [0.564, 9.534, 17.504], [1.849, 1.791, 15.598], [2.614, 7.225, 15.785], [3.638, 8.294, 19.652], [8.884, 0.876, 15.791], [7.472, 9.977, 12.745], [5.121, 5.513, 14.279], [6.519, 3.902, 15.069], [6.743, 1.153, 19.075], [5.364, 1.689, 18.701], [5.15, 3.134, 19.193], [1.473, 3.066, 14.851], [7.985, 3.781, 15.499], [9.06, 5.44, 11.227], [4.994, 2.048, 15.144], [8.541, 5.238, 15.661], [5.205, 1.655, 17.2], [3.94, 10.296, 11.36], [3.059, 1.086, 14.998]]}, "structure_after_r2SCAN": {"cell_angstrom": [10.5, 10.5, 30.0], "elements": "O Si Si O O Si Si O O Si O O O O O O Si Si O O O O O Si O O O O O Si O O Si Si Si O O O O O Si O Si O O Si O Si O O O O O O Si Si Si O Si O Si O O O O O Si Si Si O O O O O O O Hf O O Hf Hf O Hf O Hf O O Hf O O O Hf O O Hf O Hf O O Hf O O O O Hf O O O Hf Hf O O O Hf O Hf O Hf O O O Hf O Hf O Hf O O O Hf O O Hf O O Hf O Hf O O O Hf O O O O O O O Dy P P O Dy O Dy O O P O O P O Dy O O O O", "tags": "011101101001001000001100111100000101100011010011010001100011010011011000122121121211212112122221111211222212211222212111211221121211122122112122111111111111111111111111", "positions_angstrom": [[3.617, 1.126, 7.511], [0.335, 0.582, 11.697], [7.936, 0.732, 12.006], [7.995, 0.835, 10.386], [2.63, 7.328, 5.685], [8.455, 6.422, 10.058], [3.228, 1.217, 11.506], [6.095, 4.151, 5.922], [9.307, 6.732, 13.573], [1.507, 3.139, 6.307], [9.418, 0.23, 6.138], [1.998, 8.295, 10.112], [2.141, 4.634, 6.068], [0.182, 6.115, 6.13], [6.065, 2.879, 10.284], [10.441, 2.784, 5.975], [6.279, 2.517, 6.112], [1.749, 6.162, 6.46], [7.219, 9.412, 6.99], [8.988, 1.961, 8.061], [5.11, 9.348, 13.584], [9.48, 0.945, 12.558], [2.459, 2.173, 5.411], [8.832, 9.543, 7.091], [5.73, 4.358, 12.483], [4.98, 7.794, 11.419], [0.786, 6.84, 11.927], [2.733, 8.436, 12.643], [9.32, 8.074, 6.695], [2.61, 7.685, 8.78], [4.846, 8.746, 6.451], [6.202, 2.205, 7.711], [6.778, 5.261, 6.912], [6.69, 9.401, 13.981], [9.443, 6.507, 7.066], [0.05, 1.104, 10.178], [6.832, 1.844, 12.532], [1.699, 2.822, 7.902], [9.465, 6.393, 8.698], [7.808, 2.2, 5.66], [1.487, 8.254, 11.638], [6.796, 6.371, 10.14], [3.26, 8.761, 6.228], [8.349, 2.965, 16.788], [5.09, 1.649, 5.395], [9.194, 1.832, 6.436], [2.93, 1.663, 9.998], [4.216, 8.948, 12.293], [9.324, 9.931, 8.59], [8.932, 7.697, 10.989], [3.969, 6.852, 9.094], [2.619, 8.9, 7.706], [6.53, 4.688, 8.412], [0.456, 9.478, 11.826], [5.751, 2.906, 11.855], [3.077, 2.262, 8.538], [6.088, 8.315, 7.357], [6.265, 6.781, 6.867], [9.684, 6.636, 12.033], [1.758, 1.184, 12.202], [3.602, 1.123, 5.88], [4.291, 2.216, 12.245], [8.343, 5.433, 6.567], [1.749, 6.509, 8.068], [6.992, 0.166, 14.953], [7.069, 7.961, 14.678], [5.746, 3.326, 8.789], [9.206, 0.884, 9.29], [5.392, 7.233, 9.954], [5.972, 8.356, 8.99], [3.092, 10.142, 5.378], [4.138, 3.494, 8.638], [1.946, 9.286, 20.788], [0.674, 7.645, 22.362], [0.723, 9.397, 24.317], [8.114, 4.469, 19.095], [2.089, 9.395, 22.842], [1.474, 7.393, 18.426], [9.186, 6.7, 17.437], [7.338, 2.388, 22.861], [5.628, 7.571, 20.185], [5.926, 0.643, 22.372], [2.4, 4.203, 16.108], [9.972, 1.961, 19.89], [9.93, 4.139, 23.953], [9.66, 8.968, 15.687], [8.782, 9.392, 24.383], [9.448, 4.66, 17.58], [9.47, 0.306, 17.689], [8.449, 4.138, 22.574], [4.67, 0.48, 19.251], [7.338, 5.889, 22.86], [3.524, 9.393, 24.377], [8.784, 5.892, 24.382], [2.089, 2.394, 22.84], [2.291, 2.248, 20.477], [8.815, 7.281, 15.379], [2.283, 8.336, 15.889], [4.152, 3.838, 15.16], [7.341, 9.39, 22.856], [0.487, 3.646, 16.841], [9.851, 8.894, 19.41], [5.968, 2.388, 24.333], [5.922, 4.138, 22.374], [2.088, 5.895, 22.842], [3.204, 7.645, 22.558], [4.828, 5.595, 19.872], [8.452, 7.64, 22.569], [9.928, 7.641, 23.952], [9.446, 3.813, 20.605], [9.754, 6.252, 20.402], [5.924, 7.634, 22.374], [8.782, 2.388, 24.386], [9.93, 0.642, 23.951], [5.968, 5.887, 24.333], [8.405, 7.358, 19.406], [0.672, 4.144, 22.361], [8.847, 0.292, 19.506], [1.675, 0.481, 18.583], [3.863, 6.875, 14.467], [0.725, 2.394, 24.318], [3.111, 6.17, 18.893], [7.602, 2.746, 20.837], [4.671, 4.142, 23.955], [5.967, 9.391, 24.324], [1.391, 2.652, 18.602], [6.649, 7.339, 18.532], [3.206, 0.643, 22.556], [1.629, 5.954, 15.245], [4.671, 7.641, 23.955], [2.695, 4.2, 18.19], [10.721, 4.259, 19.173], [2.87, 0.389, 20.101], [3.202, 4.147, 22.559], [0.724, 5.892, 24.319], [0.81, 7.577, 20.3], [0.677, 0.648, 22.361], [4.672, 0.641, 23.953], [7.179, 6.055, 20.791], [8.954, 2.697, 14.424], [8.455, 0.641, 22.566], [6.311, 4.232, 20.171], [3.525, 2.394, 24.369], [3.525, 5.895, 24.374], [0.888, 0.559, 15.619], [7.44, 8.999, 20.502], [2.528, 2.093, 16.792], [2.099, 6.068, 20.672], [3.467, 6.206, 16.779], [0.782, 9.271, 17.293], [2.064, 1.522, 15.385], [2.788, 6.964, 15.551], [3.95, 8.001, 19.378], [9.132, 0.736, 15.609], [7.475, 9.777, 12.582], [5.384, 5.325, 14.309], [6.671, 3.587, 15.022], [7.069, 0.881, 18.846], [5.669, 1.387, 18.504], [5.466, 2.83, 19.01], [1.682, 2.797, 14.643], [8.157, 3.548, 15.357], [9.101, 5.347, 11.154], [5.211, 1.76, 14.954], [8.587, 5.043, 15.556], [5.44, 1.352, 17.016], [3.993, 10.292, 11.414], [3.265, 0.817, 14.776]]}, "notes_on_the_results": {"known_limit": "Where our DFT code holds a lanthanide's 4f shell in the core, it uses pslibrary's PAW files with an added f projector. That projector was set by agreement with VASP, so a repeat in VASP isn't wholly independent. "}, "run_times": ["melt and quench of 2 cells with the learned potential PET-MAD, 64 runs (168 atoms): 2,572 to 6,268 s each on 4 vCPUs (AMD EPYC, Intel Xeon).", "r²SCAN relaxation in our DFT code, 128 runs (168 atoms): 143 to 1,090 s each on 16 vCPUs (AMD EPYC, Intel Xeon).", "HSE06 single point in our DFT code, 4 runs (168 atoms): 658 to 1,428 s each on 16 vCPUs (AMD EPYC, Intel Xeon)."]}